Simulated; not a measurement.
{"formula": "ZnFeGaO4", "space_group": "Imma", "property": "refractive index and optical absorption", "method": {"name": "r²SCAN+U by independent particles, moved to HSE06's gap, without excitons, local fields, phonons or spin–orbit coupling", "program": "dft", "known_error": "We have no test on magnets, and in our tests on 54 other crystals with direct gaps over 1.2 eV, it missed the refractive index measured below the gap by 3% on average."}, "notes": ["In a magnet one shift for all transitions is crude, and those within an ion's own shell, which colour many such crystals, are missing.", "The onsets share the error of HSE06's gap. In our tests on 44 magnetic insulators of 3d metals, HSE06 missed the measured gap, mostly an edge of absorption, by 0.7 eV on average, and was usually too wide.", "The remaining notes are on the crystal's structure and ground state.", "In our tests on oxides, the gap in r²SCAN with a U missed measured ones by 0.5 eV on average, and was about as often too wide as too narrow.", "r²SCAN+U can choose the wrong magnetic order, or give one to a crystal that really has none."], "values": {"refractive_index_at_long_wavelengths": 2.02, "electronic_permittivity": 4.09, "refractive_index_at_589_nm": 2.08, "refractive_index_at_589_nm_by_polarisation": {"along a": 2.06, "along b": 2.1, "along c": 2.08}, "birefringence_at_long_wavelengths": 0.032, "birefringence_at_589_nm": 0.04, "abbe_number": 23, "onset_of_direct_absorption_at_1_per_μm_eV": 3.71, "onset_above_band_gap_eV": 0.66, "onset_of_direct_absorption_at_10_per_μm_eV": 4.56, "direct_absorption_at_589_nm_per_μm": 0, "efficiency_of_an_ideal_solar_cell_0.5_μm_thick_by_direct_absorption_percent": 0.7}, "structure": {"cell": {"a": 5.922, "b": 5.934, "c": 8.411}, "sites": [["Zn", "4e", 0, 0.25, 0.6242], ["Fe", "4a", 0, 0, 0], ["Ga", "4c", 0.25, 0.25, 0.25], ["O", "8h", 0, 0.0244, 0.2414], ["O", "8i", 0.2315, 0.25, 0.0135]], "relaxed_in": "r²SCAN+U (U = 2.5 eV on Fe)", "starting_structure": "a calculated one from the Materials Project"}, "ground_state": {"method": "r²SCAN+U", "program": "dft", "energy_above_hull_meV_per_atom": 7, "magnetic_order": "antiferromagnetic"}, "notes_on_the_results": {"notes": ["Every transition is moved up by 1.01 eV, which makes the least direct gap 3.06 eV, as in HSE06. That is also its band gap, to within 0.02 eV.", "The transition across r²SCAN+U's least direct gap is forbidden or nearly so: its Kane energy 2|p|²/m is under 0.01 eV. The first transition at that point whose mean Kane energy is 1 eV or more lies 1.74 eV higher.", "Direct absorption that is under 1 per μm, but can still matter in a thick piece, begins at the least direct gap of 3.06 eV.", "Some polarisation reaches 1 per μm at 3.56 eV, and at 3.79 eV all of them do, a spread of 0.23 eV. By axis, it is first reached at 3.74 eV along a, 3.56 eV along b and 3.69 eV along c. In between, the strongest absorption falls back to 0.65 per μm, at 3.67 eV.", "Up to 10 eV, the mean ε₂, smoothed, has peaks of 0.85 at 4.2 eV, 3.4 at 5.0 eV, 4.0 at 5.9 eV and 2.4 at 9.1 eV.", "Sunlight (AM1.5G) offers 1.6 mA/cm² above the band gap of 3.05 eV, of which a film 500 nm thick on a mirror, with no reflection at its front, absorbs 0.3. With only the radiative loss of a perfect absorber with that gap, a film's efficiency would be 0.7%."]}, "run_times": {"this_property": ["HSE06 single point with band energies (28 atoms, 24 k-points, bands at 4 k-points, spin-polarised): 64 s on 16 vCPUs (AMD EPYC).", "r²SCAN+U single point with independent-particle optics, 2 runs (28 atoms, 150 k-points, spin-polarised): 50 s (1 k-point for the optics, 58 empty bands) and 18 min (91 empty bands) on 16 vCPUs (AMD EPYC).", "Together these used 5.3 vCPU-hours."]}}